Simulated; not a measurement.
{"formula": "Dy3CuGeS7", "space_group": "P6_3", "property": "Pockels effect", "method": {"name": "r²SCAN perturbation theory for χ⁽²⁾, the Raman tensors, the Born charges and the vibrations at Γ, in a clamped cell at 0 K and at low optical frequency", "program": "Our DFT code, with our own scripts for combining those by Veithen, Gonze and Ghosez's formula", "known_error": "In our tests on ten bulk crystals with gaps over 1.5 eV in r²SCAN, a main entry was typically 16% from the measured one and 0.6 to 1.3 times it, but three or four times off against films of AlN and GaN, and other entries were rougher."}, "notes": ["r is in Voigt's notation, with x along a and z along c. Symmetry gives the entries that aren't listed, and all change sign in the inverted crystal.", "Each largest value is over all polarisations of the light and directions of the field. The field's sense, which isn't given, is the one that makes r positive, and its parts' signs follow that.", "A field E changes the refractive index n by −n³rE/2.", "Copper's filled 3d levels lie too high in r²SCAN, which often makes the gap far too narrow, so the electrons' response may be several times too large.", "The tests that give the known error had no compound of Dy.", "The remaining notes are on the crystal's structure and ground state.", "Dy is calculated as trivalent, with its 4f electrons held in the core, so their moment and levels are left out. Its PAW file is pslibrary's, regenerated with an added f projector that was set by agreement with VASP.", "r²SCAN puts Cu's and Ag's filled d levels too high, so such a compound's gap is typically 0.6 to 1.1 eV too narrow, and can close."], "structure": {"cell": {"a": 9.822, "c": 5.837}, "sites": [["Dy", "6c", 0.1357, 0.3582, 0], ["Cu", "2a", 0, 0, 0.0665], ["Ge", "2b", "1/3", "2/3", 0.4181], ["S", "2b", "1/3", "2/3", 0.7933], ["S", "6c", 0.1013, 0.2586, 0.5451], ["S", "6c", 0.0982, 0.577, 0.2587]], "relaxed_in": "r²SCAN", "starting_structure": "a calculated one from the Materials Project"}, "values": {"largest_r_pm_per_V": 0.99, "largest_n3r_pm_per_V": 18.2, "largest_n3r_over_the_permittivity_along_the_field_pm_per_V": 1.13, "of_the_largest_r": {"light_polarised": "along c", "field": "along c", "electrons_part_pm_per_V": 0.25, "ions_part_pm_per_V": 0.73, "clamped_permittivity_along_the_field": 16.2, "vibrations_that_give_most": [{"frequency_cm-1": 133, "part_pm_per_V": 0.62, "kinetic_energy": "38% on S, 34% on Ge and 28% on Dy"}, {"frequency_cm-1": 176, "part_pm_per_V": -0.31, "kinetic_energy": "71% on S and 21% on Dy"}, {"frequency_cm-1": 256, "part_pm_per_V": -0.28, "kinetic_energy": "86% on S and 13% on Ge"}]}, "r_pm_per_V": {"r33": 0.99, "r13": -0.72, "r51": 0.04, "r41": -0.04}, "electrons_parts_pm_per_V": {"r33": 0.25, "r13": 0.29, "r51": 0.3, "r41": 0.0}, "ions_parts_pm_per_V": {"r33": 0.73, "r13": -1.02, "r51": -0.26, "r41": -0.04}, "refractive_indices_for_light_polarised": {"across c": 2.683, "along c": 2.643}}, "ground_state": {"method": "r²SCAN", "program": "our DFT code", "energy_above_hull_meV_per_atom": 0, "magnetic_order_without_4f_moments": "none"}, "notes_on_the_results": {"notes": ["The electrons' response keeps r²SCAN's own gap, which is about 2.2 eV on its k-mesh, though a mesh can miss the band edges. The cell is clamped, as above its acoustic resonances, so the part that a piezoelectric strain adds is left out.", "The product n³r is largest for about the same light and field as r.", "The ratio of n³r to the clamped permittivity along the field is largest for about the same light and field as r."]}, "run_times": {"this_property": ["Our DFT code, r²SCAN DFPT Raman tensors and χ⁽²⁾ with their ground state (24 atoms, 36 k-points, 288-point k-mesh for the field's response in a reduced basis): 59 min on 32 vCPUs (Intel Xeon).", "Our DFT code, r²SCAN DFPT Γ-point phonons, permittivity and Born charges with their ground state (24 atoms, 45 k-points, 288-point k-mesh for the field's response in a reduced basis): 33 min on 16 vCPUs (Intel Xeon).", "Together these used 41 vCPU-hours."]}}